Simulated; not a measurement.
{"formula": "CsF", "space_group": "Fm-3m", "property": "surface energy and band edges", "of": {"face": "(2 1 0)", "termination": "half a plane of CsF, with CsF at 1.34 Å beneath it as cut"}, "method": {"name": "r²SCAN on a slab, with HSE06 for the band edges that are marked so", "program": "dft", "known_error": "In our tests on ten faces, ionisation energies were on average 0.4 eV off in HSE06 and 0.8 in r²SCAN, and up to 1.1 and 1.7 too low (MgO), and seven faces' affinities 0.3 and 0.4 eV off on average, and up to 0.9 and 1.2; the surface energy is untested."}, "notes": ["The band edges are the crystal's own, and leave out the face's states in the gap.", "The cut leaves half of one plane on each side, and a face that ends in a whole plane can have very different values.", "The cut breaks 14.8 Cs–F (3.01 Å) bonds per nm², for the two new faces together.", "The slab is bare and stoichiometric. A learned potential (PET-OMat) chose its cut and starting positions, from which r²SCAN relaxed it, with its middle held. A reconstruction may have been missed.", "The remaining notes are on the crystal's structure and ground state.", "The gap of a halide in r²SCAN is typically 25 to 35% too narrow, by our tests."], "caution": "Some of these results are doubtful; see the notes after them.", "structure": {"cell": {"a": 6.012}, "sites": [["Cs", "4a", 0, 0, 0], ["F", "4b", 0.5, 0.5, 0.5]], "relaxed_in": "r²SCAN", "starting_structure": "a measured one from the Crystallography Open Database", "slab": {"atoms": 64, "thickness_A": 21.5, "surface_cell": {"a": 6.01, "b": 13.44, "gamma": 90.0}}}, "values": {"surface_energy_J_per_m2": 0.24, "ionisation_energy_eV": 5.74, "electron_affinity_eV": -0.4, "ionisation_energy_hse06_eV": 6.72, "electron_affinity_hse06_eV": -0.54, "filled_surface_states_above_valence_top_eV": 0.23, "tensile_surface_stress_averaged_over_directions_N_per_m": 0.2, "outer_atoms_move_out_from_slab_middle_A": {"Cs": -0.04, "F": -0.17}}, "ground_state": {"method": "r²SCAN", "program": "dft", "energy_above_hull_meV_per_atom": 0, "magnetic_order": "none"}, "notes_on_the_results": {"notes": ["The slab's lowest empty level lies 0.7 eV below the crystal's conduction band. It isn't counted as a state of the face, since it is bound by under 0.7 eV, if at all, and so probably spreads into the vacuum.", "The gap is wider than any in our tests, so the band edges may be off by more than in those.", "Another cut of this face gives 0.23 J/m²."]}, "run_times": {"this_property": ["The learned potential PET-OMat, first guess at the structure, which DFT may not use (2 atoms): 9 s on 4 vCPUs (AMD EPYC).", "The learned potential PET-OMat, screening and relaxations of candidate slabs, 3 runs (at most 128 atoms): from 29 s (1 face) to 92 s (8 faces) on 16 vCPUs (AMD EPYC), summing to 2.6 min.", "r²SCAN relaxation in a fixed cell, 3 runs (cell with vacuum): from 11 s (14 atoms, 16 k-points, 2 steps) to 16 s (14 atoms, 12 k-points, 3 steps) on 4 vCPUs (AMD EPYC), summing to 39 s.", "r²SCAN relaxation in a fixed cell, 7 runs (cell with vacuum): from 12 s (20 atoms, 12 k-points, 4 steps) to 46 s (64 atoms, 6 k-points, 4 steps) on 16 vCPUs (AMD EPYC), summing to 2.5 min.", "r²SCAN single point, 14 runs: from 5 s (2 atoms, 200 k-points) to 30 s (48 atoms, 2 k-points, cell with vacuum) on 4 vCPUs (AMD EPYC), summing to 3.0 min.", "r²SCAN single point, 6 runs (cell with vacuum): from 12 s (24 atoms, 16 k-points) to 37 s (64 atoms, 8 k-points) on 16 vCPUs (AMD EPYC), summing to 2.1 min.", "r²SCAN single point with band energies, 2 runs: 4 s (2 atoms, 5×5×5 k-mesh, bands at 1 k-point) and 21 s (14 atoms, 25 k-points, bands at 23 k-points, cell with vacuum) on 4 vCPUs (AMD EPYC).", "r²SCAN single point with band energies, 4 runs (cell with vacuum): from 19 s (20 atoms, 20 k-points, bands at 26 k-points) to 76 s (64 atoms, 8 k-points, bands at 14 k-points) on 16 vCPUs (AMD EPYC), summing to 2.5 min.", "HSE06 single point with band energies (2 atoms, 5×5×5 k-mesh, bands at 1 k-point): 6 s on 16 vCPUs (AMD EPYC).", "HSE06 single point, 5 runs (cell with vacuum): from 9 s (10 atoms, 9 k-points) to 40 s (48 atoms, 2 k-points) on 16 vCPUs (AMD EPYC), summing to 1.8 min.", "Together these used 3.4 vCPU-hours.", "These runs were for 5 cuts of its faces together."]}}